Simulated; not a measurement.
{"fragment": "F2", "formula": "F2", "face": "Mo₃Si(110)", "about": "Part of a network of reactions for the thermal atomic layer deposition of Mo3Si on itself. The slab was cut from the crystal at rev-vdW-DF2's lattice (a = 4.891 Å), and is 6.7 Å thick, with its lowest 44% of atoms held and Si outermost. In rev-vdW-DF2 it had the lowest surface energy of 15 endings of 5 low-index faces that aren't polar, each in its smallest cell, at chemical potentials midway between those of the film's equilibria with its two neighbouring solids. In rev-vdW-DF2's tests of this slab with Cl, CO and an adatom, a finer k-mesh than the energies' moved an energy of adsorption by up to 0.008 eV (0.5%), a wider cell (where the site was the same) by 0.005 eV (0.3%), and more held layers by 0.05 eV (3.1%), where the percentages are of those energies' mean size.", "method": "Plane-wave PAW DFT. rev-vdW-DF2 made the structures and vibrations, from starts that learned potentials proposed, and r²SCAN+rVV10, optB88-vdW and RPBE are single points on those structures. optB88-vdW is close kin to rev-vdW-DF2, so their agreement shows little, and RPBE has no dispersion, so it binds large fragments too weakly. A star marks what is adsorbed. Each fragment is alone in its cell on a clean face, where a film that grows is crowded and rough. Energies are electronic, with no zero-point energy unless they say so. The slab is Mo48Si24, with its lowest 32 atoms held, in a cell of 1.35 nm² by 25 Å, with a dipole correction. Its k-mesh is 2×2 shifted for structures and 3×3 shifted for energies, which are extrapolated from a Gaussian smearing of 0.2 eV. Each energy had a search for lower electronic states. rev-vdW-DF2's also tested for a magnet, and the other methods have spin only where it found one. Free molecules and solids were relaxed in rev-vdW-DF2 too, in cells and meshes of their own, and each method has one cutoff for them and the slab. Atoms count as bonded within 1.22 times the sum of their covalent radii plus 0.1 Å, and hollows of different stacking aren't told apart. Wavenumbers are with the slab held still, so by the reduced mass the stretch of a bond to one of its atoms is too low, by up to about half where that atom is much the lighter.", "search": "The learned potential PET-MAD relaxed 40 starts, which were made by docking it at random sites. Another learned potential relaxed 48 more starts. DFT relaxed 3 of the proposed structures.", "known_errors": ["Against 9 binding energies of H, O and small molecules on Ru, Rh and Ir, derived from measurements, the mean absolute error was 0.33 eV (29% of the mean size) in rev-vdW-DF2, 0.49 (43%) in r²SCAN+rVV10, 0.33 (29%) in optB88-vdW and 0.29 (25%) in RPBE. In rev-vdW-DF2, all of them were too strong. RPBE's error is mostly that of NH₃ and two alkanes, which it binds too weakly or not at all. In rev-vdW-DF2, 7 differences between them of over 0.2 eV (0.61 on average) were 25% off, and 100% had the right sign. So rev-vdW-DF2 missed our pass mark (0.2 eV and 25%, with differences under 50% off and 85% right in sign). Trends between faces are barely tested. No measured case had a halogen, a precursor or a large ligand, or was on Mo or a compound.", "A random 75 early fragments were searched again, about three times as hard and from another seed. In rev-vdW-DF2 that found a state over 0.1 eV lower (3% of a mean formation energy) in 6 of them, by at most 0.8 eV. The larger ones among them had had about 50 to 65 starts on PET-MAD, where later ones have 112."], "first_starts_that_became_something_else_on_PET-MAD": {"2 F*": 40}, "outcome": "No minimum was found in which it stays whole. In rev-vdW-DF2 the lowest of its starts relaxed to 2 F*.", "run_times": ["a search for a fragment's poses with the learned potential PET-MAD (74 atoms): 152 s on 16 vCPUs (AMD EPYC).", "relaxations with a learned potential, and not DFT (74 atoms): 10 s on one shared H100.", "rev-vdW-DF2 relaxation of a slab, 4 runs (72 to 74 atoms): 31 to 374 s each on 16 vCPUs (AMD EPYC).", "rev-vdW-DF2 single point on a slab, with a search for lower electronic states, 2 runs (72 atoms): 15 to 220 s each on 16 vCPUs (AMD EPYC).", "r²SCAN+rVV10 single point on a slab, with a search for lower electronic states (72 atoms): 108 s on 16 vCPUs (AMD EPYC).", "optB88-vdW single point on a slab, with a search for lower electronic states (72 atoms): 43 s on 16 vCPUs (AMD EPYC).", "RPBE single point on a slab, with a search for lower electronic states (72 atoms): 35 s on 16 vCPUs (AMD EPYC)."]}